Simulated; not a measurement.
{"formula": "CuAlTeS", "space_group": "Cc", "property": "point defect", "of": {"defect": "Mg on Al's site"}, "method": {"name": "r²SCAN supercell at one k-point, searched from several starting structures in PBEsol, corrected for its size, and set against HSE06's band edges", "program": "VASP 6.6.1, with our DFT code for the band edges and the permittivity, and pydefect 0.10.1 for the correction", "known_error": "Twenty-four acceptors' levels were 0.26 eV from measured ones on average, and mostly too deep; formation energies were 0.5 eV off for Schottky and Frenkel pairs, nearly all in halides, and a like calculation of neutral oxygen vacancies was 0.8 eV off."}, "notes": ["Charges from +1 to −1 were calculated, in a supercell of 48 atoms whose images lie 10.5 Å apart. There, at one mean-value k-point, away from Γ, VASP relaxed eight defect structures with PBEsol, and then, with r²SCAN, the best at each charge that the defect held. A relaxation stops, often at its first step in the second functional, once it is predicted to gain under 4 meV more in the first or 8 meV in the second, and that gain is counted. One that runs out of steps may have up to 50 meV left. The size correction (after Kumagai and Oba) uses a static permittivity of 9.3 to 9.8 by axis.", "The remaining notes are on the crystal's structure and ground state.", "r²SCAN puts Cu's and Ag's filled d levels too high, so such a compound's gap is typically 0.6 to 1.1 eV too narrow, and can close."], "caution": "Some of these results are doubtful; see the notes after them.", "values": {"host_band_gap_eV": 2.48, "stable_charges": [0, -1], "transition_levels": [{"charges": "0/-1", "above_valence_band_eV": 0.07, "below_conduction_band_eV": 2.41, "kind": "shallow acceptor"}], "formation_energy_with_fermi_level_at_valence_band_top_eV": {"0": 1.22, "-1": 1.29}, "formation_energy_with_fermi_level_in_mid_gap_eV": 0.05, "growth_for_these_energies": {"favours_the_defect": "most", "chemical_potentials_from_elements_at_0_K_eV": {"Mg": -2.15, "Al": -1.39}, "in_equilibrium_with": ["the phases into which the crystal would decompose, in its place", "solid CuAlS₂ from the Materials Project", "solid CuAlTe₂ from the Materials Project", "solid CuTe from our own calculations", "solid Cu₇Te₄ from OQMD", "solid MgAl₂S₄ from the Materials Project"]}}, "structure": {"cell": {"a": 8.003, "b": 8.001, "c": 6.83, "beta": 124.73}, "sites": [["Cu", "4a", 0, 0.1511, 0], ["Al", "4a", 0.0449, 0.3941, 0.4986], ["Te", "4a", 0.148, 0.121, 0.7497], ["S", "4a", 0.15, 0.3788, 0.249]], "relaxed_in": "r²SCAN", "starting_structure": "a calculated one from the Open Quantum Materials Database"}, "ground_state": {"method": "r²SCAN", "program": "our DFT code", "energy_above_hull_meV_per_atom": 45, "magnetic_order": "none"}, "notes_on_the_results": {"notes": ["Aligned by the mean electrostatic potential, HSE06's valence-band top lies 0.63 eV below r²SCAN's, and its conduction-band bottom 0.02 eV above r²SCAN's, whose gap is 1.83 eV with the supercell's settings. These values leave out spin–orbit coupling, which narrows the ground state's gap by 0.02 eV. Unless it is said below, a deep level stays put while those edges move, so its depth changes by that edge's shift.", "The level (0/−1) is shallow: no deeper state of its hole was found by a search that began in PBEsol, and a hydrogen-like model with a calculated band mass of 0.49 free-electron masses binds it by roughly 0.075 eV.", "At a charge of −1, it has 2 S at 2.41 Å and 2 Te at 2.74 Å, where Al had 2 S at 2.30 Å and 2 Te at 2.61 Å.", "These energies put the crystal 45 meV per atom above its competing phases of other formulas, so it is taken as level with them, which narrows the chemical potentials' range or fixes them.", "With the Fermi level at the valence-band top, the formation energy is 1.57 eV at a charge of +1. By these runs that charge is never stable, and in a larger cell the defect may not keep it.", "With the Fermi level less than 1.19 eV below the conduction-band bottom its energy is below zero, so it would form until it had pushed the Fermi level back.", "Only the nearest neighbours are listed, so longer bonds may be left out. HSE06 often makes so wide a gap too narrow, by a few tenths of an eV or, in the widest, by over 2 eV, so levels may lie further from one edge or both than is given, and one just inside the true gap may be missed. The edges' error also passes into the formation energies of charged states, and of those with a shallow or localised carrier."]}, "run_times": {"this_property": ["Our DFT code, r²SCAN single point (8 atoms, 60 k-points): 6 s on 4 vCPUs (AMD EPYC 9R45).", "Our DFT code, HSE06 single point with band energies (8 atoms, 60 k-points, bands at 2 k-points): 96 s on 16 vCPUs (Intel Xeon).", "Our DFT code, r²SCAN single point with band energies (8 atoms, 5×5×5 k-mesh, bands at 4 k-points): 8 s on 4 vCPUs (AMD EPYC 9R45).", "Our DFT code, r²SCAN DFPT Γ-point phonons, permittivity and Born charges with their ground state (8 atoms, 80 k-points, 288-point k-mesh for the density and further k-points of its own for the field's response): 86 s on 16 vCPUs (AMD EPYC).", "pydefect, finite-size charge corrections, 8 runs: 2 s each on 4 vCPUs (AMD EPYC), summing to 16 s.", "Its runs, timed or not, include those on the perfect crystal, and any on an element, but not those behind its hull of competing phases."]}}